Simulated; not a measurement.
{"formula": "Ag2WSe4", "space_group": "I-42m", "property": "one free layer's structure and bands, and the energy to peel it off the crystal", "method": {"name": "r²SCAN+rVV10, with HSE06 for the gap that is marked so", "program": "dft", "known_error": "In our tests its exfoliation energies lay within the wide scatter of measurements for three crystals and 35% under the one measurement for a fourth, the gaps of 11 monolayers were on average a fifth narrower than tunnelling spectra give on a substrate (which itself narrows them), and the ionisation energies of three dichalcogenides were within 0.15 eV of the usual values on a substrate, so that with the narrow gaps their affinities came out 0.4 to 0.6 eV too large, while wide-gap BN's ionisation energy was 1.5 eV too small. Those tests were all without HSE06."}, "notes": ["The layer's other figures leave out spin–orbit coupling.", "The shortest contact between the crystal's layers is Se–Se.", "The layer was relaxed with about 14 Å of vacuum between its images, keeping its symmetry, and wasn't tested for distortions or unstable vibrations. Its cell is converged to about 0.3% by its stress, with any steps made between relaxations in fixed cells.", "The space group and the ground state are the bulk crystal's, as are the sizes of the errors in the later notes, though their warnings about the method hold for the layer too.", "The remaining notes are on the crystal's structure and ground state.", "r²SCAN+rVV10 puts Cu's and Ag's filled d levels too high, so such a compound's gap is typically 0.6 to 1.1 eV too narrow, and can close."], "caution": "Some of these results are doubtful; see the notes after them.", "values": {"exfoliation_energy_meV_per_Å2": 19.5, "exfoliation_energy_meV_per_atom": 100, "layer_band_gap_eV": 1.32, "layer_gap_is_direct": false, "layer_least_direct_gap_eV": 1.5, "layer_valence_top_at": "M", "layer_conduction_bottom_at": "X", "layer_band_gap_hse06_eV": 1.87, "layer_band_gap_with_spin_orbit_eV": 1.29, "layer_ionisation_energy_eV": 5.31, "layer_electron_affinity_eV": 3.99, "layer_magnetic_order": "none", "layer_thickness_between_outermost_nuclei_Å": 2.98, "layer_strain_when_freed_percent": -0.3, "layer_spacing_in_the_crystal_Å": 5.19, "shortest_contact_between_layers_Å": 3.74}, "structure": {"free_layer": {"layer_group_in_its_standard_setting": "p-42m", "cell": {"a": 5.972, "b": 5.972, "gamma": 90.0}, "columns": ["element", "x", "y", "height_Å"], "atoms": [["Ag", 0.0, 0.5, 0.0], ["Ag", 0.5, 0.0, 0.0], ["W", 0.5, 0.5, 0.0], ["Se", 0.2816, 0.7184, -1.492], ["Se", 0.7184, 0.2816, -1.492], ["Se", 0.2816, 0.2816, 1.492], ["Se", 0.7184, 0.7184, 1.492]], "relaxed_in": "r²SCAN+rVV10"}, "bulk_crystal": {"cell": {"a": 5.991, "c": 10.372}, "sites": [["Ag", "4c", 0, 0.5, 0], ["W", "2a", 0, 0, 0], ["Se", "8i", 0.218, 0.218, 0.1437]], "relaxed_in": "r²SCAN+rVV10", "starting_structure": "a calculated one, made by putting other elements into a structure from the Materials Project or the Crystallography Open Database and relaxing it with the learned potential PET-OMat"}}, "ground_state": {"method": "r²SCAN+rVV10", "program": "dft", "energy_above_hull_meV_per_atom": 94, "magnetic_order": "none"}, "notes_on_the_results": {"notes": ["Where the edges lie is less sure than the gap, since other valleys may come close.", "In HSE06, by the DFT code, at the same positions and without spin–orbit coupling, the layer's gap is 1.87 eV, indirect by 0.19 eV. The crystal's gap in HSE06 is 1.69 eV.", "In the DFT code's r²SCAN+rVV10, the layer's gap is 1.29 eV with spin–orbit coupling and 1.32 eV without."]}, "run_times": {"this_property": ["r²SCAN+rVV10 single point, 8 runs (7 atoms): from 9 s (16 k-points, cell with vacuum) to 27 s (96 k-points) on 4 vCPUs (AMD EPYC), summing to 2.0 min.", "r²SCAN+rVV10 relaxation in a fixed cell, 3 runs (7 atoms, 16 k-points, cell with vacuum, 4 steps): 15 to 26 s each on 4 vCPUs (AMD EPYC), summing to 65 s.", "r²SCAN+rVV10 single point with band energies, 4 runs (7 atoms, 16 k-points, cell with vacuum): from 28 s (bands at 30 k-points) to 38 s (bands at 24 k-points) on 4 vCPUs (AMD EPYC), summing to 2.1 min.", "HSE06 single point with band energies (7 atoms, 36 k-points, bands at 2 k-points): 39 s on 32 vCPUs (AMD EPYC).", "HSE06 single point with band energies (7 atoms, 75 k-points, bands at 5 k-points): 44 s on 16 vCPUs (AMD EPYC).", "r²SCAN+rVV10+SOC single point with band energies (7 atoms, 16 k-points, bands at 10 k-points, cell with vacuum): 18 s on 16 vCPUs (AMD EPYC).", "Together these used 58 vCPU-minutes."]}}